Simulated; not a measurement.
{"formula": "CoSbS", "space_group": "Pbca", "property": "electric field gradients and quadrupole couplings", "method": {"name": "r²SCAN", "program": "dft", "known_error": "In our tests on 74 crystals, 83 quadrupole couplings of various elements lay typically 10% from the measured ones, and within 25% four times in five, though small ones can be far off."}, "notes": ["The gradients are for atoms at rest. Vzz is the tensor's principal value of largest size. A coupling is the size of eQVzz/h, for the isotope's tabulated quadrupole moment Q (Stone, IAEA, INDC(NDS)-0833, 2021).", "Spin–orbit coupling is left out, which can move the gradients at and beside Sb. In our tests it moved some heavy elements' by next to nothing, and Bi's in Bi₂Se₃ by over half."], "caution": "The crystal's structure or ground state is in some doubt; see the notes after the results.", "structure": {"cell": {"a": 5.845, "b": 5.924, "c": 11.669}, "sites": [["Co", "8c", 0.0152, 0.1801, 0.1401], ["Sb", "8c", 0.1297, 0.1916, 0.9305], ["S", "8c", 0.1254, 0.5563, 0.1859]], "relaxed_in": "r²SCAN", "starting_structure": "a calculated one from the Materials Project"}, "values": {"sites": {"Co": {"Vzz_1e21_V_per_m2": -2.83, "asymmetry": 0.63, "isotope": "59Co", "quadrupole_coupling_size_MHz": 28.8, "highest_NQR_line_MHz": 5.91}, "Sb": {"Vzz_1e21_V_per_m2": 36.0, "asymmetry": 0.13, "Vzz_axis": "towards a neighbouring S", "isotope": "121Sb", "quadrupole_coupling_size_MHz": 473, "highest_NQR_line_MHz": 141}, "S": {"Vzz_1e21_V_per_m2": 4.83, "asymmetry": 0.44, "isotope": "33S", "quadrupole_coupling_size_MHz": 8.1, "highest_NQR_line_MHz": 4.18}}}, "ground_state": {"method": "r²SCAN", "program": "dft", "energy_above_hull_meV_per_atom": 50, "magnetic_order": "none"}, "notes_on_the_results": {"notes": ["Among the atoms of Sb, Vzz lies along 4 different directions.", "By Löwdin's projections, Sb's p orbital along the axis of Vzz holds 0.81 electrons, and the two across it 1.17 each on average. These counts move charge from anions to cations, so they compare only between sites with like neighbours, and to about 0.03 electron. In our tests such counts followed large changes of a gradient, but not always those of about 10%.", "The remaining notes are on the crystal's structure and ground state.", "The crystal lies 50 meV per atom above another structure of this formula, a measured one (COD 9004094) in space group Pbca too but with its atoms arranged differently.", "In r²SCAN, a gap as narrow as this crystal's is often half the real one, or less."]}, "run_times": {"this_property": ["r²SCAN single point with electric field gradients (24 atoms, 100 k-points): 15 s on 16 vCPUs (AMD EPYC).", "r²SCAN single point (24 atoms, 100 k-points): 17 s on 16 vCPUs (AMD EPYC).", "Together these used 8.5 vCPU-minutes."]}}